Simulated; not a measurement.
{"formula": "LaRhAl", "space_group": "Pnma", "property": "relaxed structure and formation energy", "method": {"name": "r²SCAN", "program": "dft", "known_error": "On alloys and other crystals with few anions or none in our tests, it missed measured formation enthalpies by 0.05 eV per atom and volumes by 1.5% on average. Its competing phases and elements may have used any of our builds. Put on one zero, their energies agreed within 0.13 meV per atom in nine of ten, but about one magnetic run in fifty ended in another state."}, "notes": ["A learned potential took the relaxation's first steps, and DFT finished it. No distortion of lower symmetry was looked for, except any that an order of spins or orbitals brings, so the crystal may be unstable against one.", "The hull is built from a list of measured and predicted phases of these elements, in the same method. Most of those were relaxed by a learned potential and then loosely by DFT, which in a few left the potential's cell as it was.", "In our tests the cohesive energies of 22 transition metals missed by 0.4 eV per atom on average, and a compound carries its elements' errors in proportion.", "The states at the Fermi level are averaged over about 0.1 eV.", "A label such as La1 counts that element's sites, in the structure's order.", "The formation energy is relative to double hcp La, fcc Rh and fcc Al."], "structure": {"cell": {"a": 7.271, "b": 4.284, "c": 16.17}, "sites": [["La", "4c", 0.0168, 0.25, 0.2188], ["La", "4c", 0.1551, 0.25, 0.4395], ["Rh", "4c", 0.2111, 0.25, 0.0746], ["Rh", "4c", 0.2791, 0.25, 0.8221], ["Al", "4c", 0.0066, 0.25, 0.9411], ["Al", "4c", 0.157, 0.25, 0.6471]], "relaxed_in": "r²SCAN", "before_relaxation": {"source": "a calculated one from the Materials Project", "space_group": "Pnma", "cell": {"a": 7.281, "b": 4.273, "c": 16.159}, "sites": [["La", "4c", 0.0164, 0.25, 0.2188], ["La", "4c", 0.1555, 0.25, 0.4394], ["Rh", "4c", 0.2121, 0.25, 0.0742], ["Rh", "4c", 0.278, 0.25, 0.8216], ["Al", "4c", 0.0068, 0.25, 0.9413], ["Al", "4c", 0.1574, 0.25, 0.6472]]}}, "values": {"formation_energy_eV_per_atom": -0.865, "energy_above_hull_meV_per_atom": 0, "cohesive_energy_eV_per_atom": 5.19, "band_gap_eV": 0.0, "states_at_fermi_level_per_eV_per_atom": 0.54, "unenhanced_sommerfeld_coefficient_mJ_per_K2_per_mol_of_atoms": 1.26, "density_g_per_cm3": 7.09, "volume_Å3_per_atom": 20.98, "magnetic_order": "none", "dimensions_of_bonding": 3, "is_polar": false, "nearest_neighbours_Å": {"Rh–Al": 2.62, "La–Rh": 2.73}, "neighbours": {"La1": "5 Rh (1 at 2.73, 2 at 3.09 and 2 at 3.11 Å), 6 Al (2 at 3.30, 2 at 3.36 and 2 at 3.40 Å) and 4 La (1 at 3.67, 1 at 3.71 and 2 at 3.77 Å)", "La2": "5 Rh (2 at 2.90, 2 at 3.21 and 1 at 3.24 Å), 6 Al at 3.20 to 3.42 Å and 4 La (3 at 3.67 and 1 at 3.71 Å)", "Rh1": "5 Al (3 at 2.62 and 2 at 2.68 Å) and 4 La (1 at 2.73, 2 at 3.21 and 1 at 3.24 Å)", "Rh2": "3 Al (1 at 2.76, 1 at 2.79 and 1 at 2.97 Å) and 6 La (2 at 2.90, 2 at 3.09 and 2 at 3.11 Å)", "Al1": "4 Rh (1 at 2.62, 2 at 2.68 and 1 at 2.76 Å), 3 Al (2 at 2.87 and 1 at 2.91 Å) and 5 La (1 at 3.20, 2 at 3.26 and 2 at 3.36 Å)", "Al2": "4 Rh (2 at 2.62, 1 at 2.79 and 1 at 2.97 Å), 1 Al at 2.91 Å and 7 La at 3.30 to 3.42 Å"}, "lowest_mixture_of_other_formulas": [{"formula": "La3Rh3Al4", "space_group": "Pnma", "share_of_atoms": 0.667, "formation_energy_eV_per_atom": -0.857, "structure_is_from": "OQMD"}, {"formula": "La2Rh2Al", "space_group": "C2/c", "share_of_atoms": 0.333, "formation_energy_eV_per_atom": -0.843, "structure_is_from": "Alexandria"}], "energy_above_that_mixture_meV_per_atom": -12}, "notes_on_the_results": {"notes": ["Another structure of this formula, one built by analogy with a form of PrRhAl, in space group Pnma too but with its atoms arranged differently, lies 7 meV per atom above the crystal.", "No lower state came from starting with parallel or opposed spins."]}, "run_times": {"relaxation_and_ground_state": ["The learned potential PET-MAD, first guess at the structure, which DFT may not use (24 atoms): 14 s on 4 vCPUs (Intel Xeon).", "r²SCAN single point (24 atoms, 24 k-points, spin-polarised): 85 s on 4 vCPUs (Intel Xeon).", "r²SCAN single point, 12 runs: from 12 s (24 atoms, 80 k-points, light settings) to 69 s (24 atoms, 80 k-points, spin-polarised, light settings) on 16 vCPUs, summing to 7.4 min.", "r²SCAN relaxation (24 atoms, 80 k-points, 6 steps): 41 s on 16 vCPUs (Intel Xeon).", "r²SCAN single point with band energies (24 atoms, 100 k-points, bands at 114 k-points): 67 s on 16 vCPUs (Intel Xeon).", "Together these used 2.6 vCPU-hours."]}}